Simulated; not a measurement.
{"formula": "NaCd2F5", "space_group": "Cmcm", "property": "effective masses", "method": {"name": "r²SCAN without spin–orbit coupling or phonons, as the bare bands' conductivity masses, averaged over each edge's carriers at 300 K", "program": "The DFT code and BoltzTraP2 26.3.1", "known_error": "We have no test on bands as narrow as its holes', whose masses depend strongly on the functional, and whose real carriers often hop as small polarons, while in our tests the electrons' masses of 12 semiconductors were 8% off HSE06's."}, "notes": ["A carrier's mass is the harmonic mean over directions.", "The distance to the next band is the least at one k-point, among the states within 0.1 eV of the edge.", "Coordinates of k are in the reciprocal axes of the conventional cell.", "The remaining notes are on the crystal's structure and ground state.", "The gap of a halide in r²SCAN is typically 25 to 35% too narrow, by our tests."], "structure": {"cell": {"a": 4.26, "b": 11.258, "c": 11.087}, "sites": [["Na", "4c", 0, 0.1906, 0.25], ["Cd", "8f", 0, 0.1376, 0.5664], ["F", "4c", 0, 0.7808, 0.25], ["F", "8f", 0, 0.05, 0.1124], ["F", "8f", 0, 0.3008, 0.0659]], "relaxed_in": "r²SCAN", "starting_structure": "a calculated one from the Alexandria database"}, "values": {"electron_mass_mₑ": 0.55, "electron_masses_by_direction_mₑ": {"along a": 0.54, "along c": 0.54, "along b": 0.56}, "electron_density_of_states_mass_mₑ": 0.54, "effective_density_of_conduction_states_at_300_K_per_cm3": 1e+19, "conduction_bottom_at": "Γ", "distance_to_the_next_conduction_band_eV": 1.18, "hole_mass_mₑ": 3.7, "hole_masses_by_direction_mₑ": {"along c": 1.6, "along a": 7.3, "along b": 21}, "hole_density_of_states_mass_mₑ": 7.5, "effective_density_of_valence_states_at_300_K_per_cm3": 5.2e+20, "valence_top_at": "near k = (0.4, 1, 0)", "distance_to_the_next_valence_band_eV": 0.09}, "ground_state": {"method": "r²SCAN", "program": "dft", "energy_above_hull_meV_per_atom": 56, "magnetic_order": "none"}, "run_times": {"this_property": ["r²SCAN single point with band energies, 5 runs (16 atoms, 40 k-points): from 12 s (bands at 50 k-points) to 38 s (bands at 320 k-points) on 16 vCPUs (Intel Xeon), summing to 2.2 min.", "r²SCAN single point with band energies (16 atoms, 40 k-points, bands at 1 k-point): 18 s on 4 vCPUs (Intel Xeon).", "BoltzTraP2, band interpolation and Boltzmann transport (16 atoms, 5 bands, 533 irreducible k-points): 4 s on 4 vCPUs (Intel Xeon).", "Together these used 37 vCPU-minutes."]}}